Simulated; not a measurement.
{"series": "Ions by the loss of I from BI2X, in the gas", "what_changes": "the ligand X", "about": "These values are gathered from the members' own records, and the series may have further members that aren't given here. A pair of members is compared in the methods that have both. The methods disagree on it if two put it in opposite orders, each by more than any stated margin, and it's otherwise too close to tell if one is within that margin. Signs are counted likewise. A percentage is null where the mean size is within the margin. Agreement between methods doesn't show that they're right.", "quantities": [{"quantity": "the threshold at 0 K of dissociative attachment, with the electron on what is lost, in eV", "methods_and_checks": ["A threshold is the least energy that an electron has to bring for the parts at rest, with no barrier or resonance calculated, and a negative one means that the step gives out energy. Single points in PySCF, in a triple-zeta basis with diffuse functions (quadruple zeta for CCSD(T)), on ωB97X-D3(BJ) structures, with a shared spin–orbit shift and, unless the value is vertical, zero-point energy. A member may never have been made. Each ion has the lowest form that any start reached. Other isomers weren't searched for, and may lie lower. Thresholds of attachment aren't checked against measurements."], "members": [{"member": "e⁻ + BHI2 → BHI + I⁻ (X = H)", "ωB97M-V": 0.59, "PBE0-D3(BJ)": 0.57, "r²SCAN-D4": 0.42, "B2GP-PLYP-D3(BJ)": 0.58, "CCSD(T)": 0.52}, {"member": "e⁻ + BMeI2 → BMeI + I⁻ (X = Me)", "ωB97M-V": 0.57, "PBE0-D3(BJ)": 0.53, "r²SCAN-D4": 0.38, "B2GP-PLYP-D3(BJ)": 0.57, "CCSD(T)": 0.5}, {"member": "e⁻ + BFI2 → BFI + I⁻ (X = F)", "ωB97M-V": 0.46, "PBE0-D3(BJ)": 0.42, "r²SCAN-D4": 0.28, "B2GP-PLYP-D3(BJ)": 0.44, "CCSD(T)": 0.38}, {"member": "e⁻ + BClI2 → BClI + I⁻ (X = Cl)", "ωB97M-V": 0.44, "PBE0-D3(BJ)": 0.4, "r²SCAN-D4": 0.23, "B2GP-PLYP-D3(BJ)": 0.44, "CCSD(T)": 0.36}, {"member": "e⁻ + BBrI2 → BBrI + I⁻ (X = Br)", "ωB97M-V": 0.44, "PBE0-D3(BJ)": 0.39, "r²SCAN-D4": 0.22, "B2GP-PLYP-D3(BJ)": 0.44, "CCSD(T)": 0.35}], "agreement": {"margin": 0.05, "all methods": {"on_each_member's_sign": {"agree": 5, "disagree": 0}, "on_each_pair's_order": {"agree": 6, "disagree": 0, "too_close_to_tell": 4}}, "PBE0-D3(BJ) against ωB97M-V": {"on_each_member's_sign": {"agree": 5, "disagree": 0}, "on_each_pair's_order": {"agree": 6, "disagree": 0, "too_close_to_tell": 4}, "mean_difference": -0.038, "mean_absolute_difference_as_percent_of_the_mean_size": 7.6, "mean_absolute_difference_in_changes_between_members_as_percent_of_their_mean_size": 14.0}, "r²SCAN-D4 against ωB97M-V": {"on_each_member's_sign": {"agree": 5, "disagree": 0}, "on_each_pair's_order": {"agree": 6, "disagree": 0, "too_close_to_tell": 4}, "mean_difference": -0.194, "mean_absolute_difference_as_percent_of_the_mean_size": 38.8, "mean_absolute_difference_in_changes_between_members_as_percent_of_their_mean_size": 30.2}, "B2GP-PLYP-D3(BJ) against ωB97M-V": {"on_each_member's_sign": {"agree": 5, "disagree": 0}, "on_each_pair's_order": {"agree": 6, "disagree": 0, "too_close_to_tell": 4}, "mean_difference": -0.006, "mean_absolute_difference_as_percent_of_the_mean_size": 1.2, "mean_absolute_difference_in_changes_between_members_as_percent_of_their_mean_size": 11.6}, "CCSD(T) against ωB97M-V": {"on_each_member's_sign": {"agree": 5, "disagree": 0}, "on_each_pair's_order": {"agree": 6, "disagree": 0, "too_close_to_tell": 4}, "mean_difference": -0.078, "mean_absolute_difference_as_percent_of_the_mean_size": 15.6, "mean_absolute_difference_in_changes_between_members_as_percent_of_their_mean_size": 11.6}}}, {"quantity": "the threshold at 0 K of dissociative ionisation, in eV", "methods_and_checks": ["A threshold is the least energy that an electron has to bring for the parts at rest, with no barrier or resonance calculated, and a negative one means that the step gives out energy. Single points in PySCF, in a triple-zeta basis with diffuse functions (quadruple zeta for CCSD(T)), on ωB97X-D3(BJ) structures, with a shared spin–orbit shift and, unless the value is vertical, zero-point energy. A member may never have been made. Each ion has the lowest form that any start reached. Other isomers weren't searched for, and may lie lower. The check that follows covers only the members that are marked as within it. On 16 measured thresholds of dissociative ionisation (of halomethanes, three hydrides and three carbonyls), ωB97M-V is off by a mean of 0.25 eV (2.1%), which passes the limit of 3% that was set beforehand, as do its trends."], "members": [{"member": "e⁻ + BHI2 → BHI⁺ + I + 2 e⁻ (X = H)", "ωB97M-V": 10.73, "PBE0-D3(BJ)": 10.97, "r²SCAN-D4": 10.91, "B2GP-PLYP-D3(BJ)": 10.73, "CCSD(T)": 10.71}, {"member": "e⁻ + BMeI2 → BMeI⁺ + I + 2 e⁻ (X = Me)", "ωB97M-V": 9.9, "PBE0-D3(BJ)": 10.08, "r²SCAN-D4": 10.0, "B2GP-PLYP-D3(BJ)": 9.94, "CCSD(T)": 9.96}, {"member": "e⁻ + BFI2 → BFI⁺ + I + 2 e⁻ (X = F)", "ωB97M-V": 10.7, "PBE0-D3(BJ)": 10.9, "r²SCAN-D4": 10.86, "B2GP-PLYP-D3(BJ)": 10.72, "CCSD(T)": 10.72}, {"member": "e⁻ + BClI2 → BClI⁺ + I + 2 e⁻ (X = Cl)", "ωB97M-V": 10.29, "PBE0-D3(BJ)": 10.49, "r²SCAN-D4": 10.39, "B2GP-PLYP-D3(BJ)": 10.32, "CCSD(T)": 10.32}, {"member": "e⁻ + BBrI2 → BBrI⁺ + I + 2 e⁻ (X = Br)", "ωB97M-V": 10.22, "PBE0-D3(BJ)": 10.39, "r²SCAN-D4": 10.29, "B2GP-PLYP-D3(BJ)": 10.23, "CCSD(T)": 10.23}], "agreement": {"margin": 0.05, "all methods": {"on_each_member's_sign": {"agree": 5, "disagree": 0}, "on_each_pair's_order": {"agree": 9, "disagree": 0, "too_close_to_tell": 1}}, "PBE0-D3(BJ) against ωB97M-V": {"on_each_member's_sign": {"agree": 5, "disagree": 0}, "on_each_pair's_order": {"agree": 9, "disagree": 0, "too_close_to_tell": 1}, "mean_difference": 0.198, "mean_absolute_difference_as_percent_of_the_mean_size": 1.9, "mean_absolute_difference_in_changes_between_members_as_percent_of_their_mean_size": 7.5}, "r²SCAN-D4 against ωB97M-V": {"on_each_member's_sign": {"agree": 5, "disagree": 0}, "on_each_pair's_order": {"agree": 9, "disagree": 0, "too_close_to_tell": 1}, "mean_difference": 0.122, "mean_absolute_difference_as_percent_of_the_mean_size": 1.2, "mean_absolute_difference_in_changes_between_members_as_percent_of_their_mean_size": 13.1}, "B2GP-PLYP-D3(BJ) against ωB97M-V": {"on_each_member's_sign": {"agree": 5, "disagree": 0}, "on_each_pair's_order": {"agree": 9, "disagree": 0, "too_close_to_tell": 1}, "mean_difference": 0.02, "mean_absolute_difference_as_percent_of_the_mean_size": 0.2, "mean_absolute_difference_in_changes_between_members_as_percent_of_their_mean_size": 4.7}, "CCSD(T) against ωB97M-V": {"on_each_member's_sign": {"agree": 5, "disagree": 0}, "on_each_pair's_order": {"agree": 9, "disagree": 0, "too_close_to_tell": 1}, "mean_difference": 0.02, "mean_absolute_difference_as_percent_of_the_mean_size": 0.3, "mean_absolute_difference_in_changes_between_members_as_percent_of_their_mean_size": 8.4}}}, {"quantity": "the threshold at 0 K of dissociative attachment, with the electron on what remains, in eV", "methods_and_checks": ["A threshold is the least energy that an electron has to bring for the parts at rest, with no barrier or resonance calculated, and a negative one means that the step gives out energy. Single points in PySCF, in a triple-zeta basis with diffuse functions (quadruple zeta for CCSD(T)), on ωB97X-D3(BJ) structures, with a shared spin–orbit shift and, unless the value is vertical, zero-point energy. A member may never have been made. Each ion has the lowest form that any start reached. Other isomers weren't searched for, and may lie lower. Thresholds of attachment aren't checked against measurements."], "members": [{"member": "e⁻ + BHI2 → BHI⁻ + I (X = H)", "ωB97M-V": 2.29, "PBE0-D3(BJ)": 2.55, "r²SCAN-D4": 2.52, "B2GP-PLYP-D3(BJ)": 2.48, "CCSD(T)": 2.24}, {"member": "e⁻ + BMeI2 → BMeI⁻ + I (X = Me)", "ωB97M-V": 2.38, "PBE0-D3(BJ)": 2.66, "r²SCAN-D4": 2.61, "B2GP-PLYP-D3(BJ)": 2.58, "CCSD(T)": 2.32}, {"member": "e⁻ + BFI2 → BFI⁻ + I (X = F)", "ωB97M-V": 1.27, "PBE0-D3(BJ)": 1.63, "r²SCAN-D4": 1.59, "B2GP-PLYP-D3(BJ)": 1.48, "CCSD(T)": 1.26}, {"member": "e⁻ + BClI2 → BClI⁻ + I (X = Cl)", "ωB97M-V": 1.61, "PBE0-D3(BJ)": 1.86, "r²SCAN-D4": 1.79, "B2GP-PLYP-D3(BJ)": 1.81, "CCSD(T)": 1.54}, {"member": "e⁻ + BBrI2 → BBrI⁻ + I (X = Br)", "ωB97M-V": 1.52, "PBE0-D3(BJ)": 1.76, "r²SCAN-D4": 1.68, "B2GP-PLYP-D3(BJ)": 1.72, "CCSD(T)": 1.43}], "agreement": {"margin": 0.05, "all methods": {"on_each_member's_sign": {"agree": 5, "disagree": 0}, "on_each_pair's_order": {"agree": 10, "disagree": 0}}, "PBE0-D3(BJ) against ωB97M-V": {"on_each_member's_sign": {"agree": 5, "disagree": 0}, "on_each_pair's_order": {"agree": 10, "disagree": 0}, "mean_difference": 0.278, "mean_absolute_difference_as_percent_of_the_mean_size": 15.3, "mean_absolute_difference_in_changes_between_members_as_percent_of_their_mean_size": 9.0}, "r²SCAN-D4 against ωB97M-V": {"on_each_member's_sign": {"agree": 5, "disagree": 0}, "on_each_pair's_order": {"agree": 10, "disagree": 0}, "mean_difference": 0.224, "mean_absolute_difference_as_percent_of_the_mean_size": 12.3, "mean_absolute_difference_in_changes_between_members_as_percent_of_their_mean_size": 12.4}, "B2GP-PLYP-D3(BJ) against ωB97M-V": {"on_each_member's_sign": {"agree": 5, "disagree": 0}, "on_each_pair's_order": {"agree": 10, "disagree": 0}, "mean_difference": 0.2, "mean_absolute_difference_as_percent_of_the_mean_size": 11.0, "mean_absolute_difference_in_changes_between_members_as_percent_of_their_mean_size": 1.3}, "CCSD(T) against ωB97M-V": {"on_each_member's_sign": {"agree": 5, "disagree": 0}, "on_each_pair's_order": {"agree": 10, "disagree": 0}, "mean_difference": -0.056, "mean_absolute_difference_as_percent_of_the_mean_size": 3.1, "mean_absolute_difference_in_changes_between_members_as_percent_of_their_mean_size": 6.0}}}]}